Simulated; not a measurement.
{"formula": "C26H38N6S2", "space_group": "P-1", "property": "refractive index and optical absorption", "method": {"name": "r²SCAN+rVV10 by independent particles, moved to HSE06's gap, without excitons, local fields, phonons or spin–orbit coupling", "program": "dft", "known_error": "In our tests on three crystals of molecules or rare-gas atoms the refractive index was 6 to 9% too high, partly because their relaxed cells are denser than the measured ones."}, "notes": ["Local fields, which are strong in a molecule or a molecular ion, would lower the index most along its bonds, and can halve the birefringence.", "The onsets rest on HSE06's gap, which is too narrow in such crystals, and leave out excitons, which lower a real edge and so take back much of that error, or reverse it. In our two tests, that gap lay 0.3 and 0.4 eV above the measured edge of absorption.", "Coordinates of k are in the reciprocal axes of the conventional cell.", "The remaining notes are on the crystal's structure and ground state.", "In a crystal of molecules, the gap in r²SCAN+rVV10 was typically 35 to 45% narrower than by G₀W₀ in our tests."], "values": {"refractive_index_at_long_wavelengths": 1.74, "electronic_permittivity": 3.03, "refractive_index_at_589_nm": 1.78, "refractive_index_at_589_nm_by_polarisation": {"at 42° from b": 1.66, "at 48° from a": 1.79, "at 39° from c": 1.87}, "birefringence_at_long_wavelengths": 0.189, "birefringence_at_589_nm": 0.212, "abbe_number": 30, "onset_of_direct_absorption_at_1_per_μm_eV": 4.68, "onset_above_band_gap_eV": 0.12, "onset_of_direct_absorption_at_10_per_μm_eV": 5.22, "direct_absorption_at_589_nm_per_μm": 0, "efficiency_of_an_ideal_solar_cell_0.5_μm_thick_by_direct_absorption_percent": 0.0}, "structure": {"cell": {"a": 7.77, "b": 8.793, "c": 10.518, "alpha": 72.11, "beta": 76.43, "gamma": 67.06}, "sites": [["C", "2i", 0.0233, 0.3611, 0.1148], ["C", "2i", 0.034, 0.69, 0.381], ["C", "2i", 0.0549, 0.7666, 0.4716], ["C", "2i", 0.1012, 0.1512, 0.447], ["C", "2i", 0.1454, 0.3064, 0.6244], ["C", "2i", 0.188, 0.3955, 0.0168], ["C", "2i", 0.1884, 0.9135, 0.8812], ["C", "2i", 0.2026, 0.6056, 0.2896], ["C", "2i", 0.2753, 0.7912, 0.7885], ["C", "2i", 0.2793, 0.1468, 0.4541], ["C", "2i", 0.3013, 0.226, 0.5422], ["C", "2i", 0.3074, 0.605, 0.8586], ["C", "2i", 0.3063, 0.8187, 0.1053], ["H", "2i", 0.0068, 0.5788, 0.8007], ["H", "2i", 0.0634, 0.224, 0.157], ["H", "2i", 0.0568, 0.8985, 0.9387], ["H", "2i", 0.0863, 0.0876, 0.379], ["H", "2i", 0.1645, 0.3665, 0.6937], ["H", "2i", 0.1523, 0.0432, 0.8185], ["H", "2i", 0.1941, 0.7642, 0.4758], ["H", "2i", 0.1652, 0.6758, 0.0826], ["H", "2i", 0.1956, 0.4856, 0.2854], ["H", "2i", 0.184, 0.8344, 0.7103], ["H", "2i", 0.2282, 0.3215, 0.9402], ["H", "2i", 0.3103, 0.3513, 0.0703], ["H", "2i", 0.3319, 0.5779, 0.3296], ["H", "2i", 0.3484, 0.5297, 0.7828], ["H", "2i", 0.3892, 0.977, 0.9406], ["H", "2i", 0.3998, 0.0807, 0.3912], ["H", "2i", 0.4107, 0.8023, 0.7361], ["H", "2i", 0.4255, 0.5546, 0.9172], ["H", "2i", 0.4394, 0.2251, 0.548], ["N", "2i", 0.1442, 0.5773, 0.9527], ["N", "2i", 0.2145, 0.7069, 0.1511], ["N", "2i", 0.3088, 0.9007, 0.974], ["S", "2i", 0.4181, 0.8597, 0.2057]], "relaxed_in": "r²SCAN+rVV10", "starting_structure": "a measured one from the Crystallography Open Database"}, "ground_state": {"method": "r²SCAN+rVV10", "program": "dft", "energy_above_hull_meV_per_atom": 136, "magnetic_order": "none"}, "notes_on_the_results": {"notes": ["Every transition is moved up by 0.89 eV, which makes the least direct gap 4.59 eV, as in HSE06. The band gap in HSE06 is 4.55 eV, and without phonons nothing is absorbed between the two.", "The transition across r²SCAN+rVV10's least direct gap, at the zone-boundary point k = (0, 0.5, 0.5), is forbidden or nearly so: its Kane energy 2|p|²/m is under 0.01 eV. The first transition at that point whose mean Kane energy is 1 eV or more lies 1.10 eV higher.", "Some polarisation reaches 1 per μm at 4.59 eV, and at 4.77 eV all of them do, a spread of 0.17 eV. The first polarisation lies at 40° from a and the last at 40° from b, 78° apart.", "Up to 12 eV, the mean ε₂, smoothed by 0.1 eV, has a peak of 4.7 at 6.2 eV."]}, "run_times": {"this_property": ["HSE06 single point with band energies (72 atoms, 12 k-points, bands at 7 k-points): 19 s on 32 vCPUs (AMD EPYC).", "r²SCAN+rVV10 single point with independent-particle optics (72 atoms, 36 k-points, 253 bands, k·p interpolation between the k-points): 46 s on 16 vCPUs (AMD EPYC).", "r²SCAN+rVV10 single point with independent-particle optics (72 atoms, 36 k-points, 1 k-point for the optics, 104 empty bands): 33 s on 16 vCPUs (AMD EPYC).", "Together these used 31 vCPU-minutes."]}}